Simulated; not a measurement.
{"material": "amorphous Fe₇₂Co₁₅B₁₃", "nominal_atomic_percent": {"B": 13.0, "Co": 15.0, "Fe": 72.0}, "how_its_cells_were_made": "The learned potential PET-OMat-S 1.0 cooled 4 melts of about 100 atoms (starting temperature 2600 to 3000 K) at 72 to 83 K/ps, with its pressure corrected to DFT's, to 45% of their starting temperature, and then to 300 K in a few ps. VASP, in r²SCAN at one k-point, with collinear spin from a ferromagnetic start, then relaxed each glass's atoms and volume at 0 K. So fast a quench leaves more disorder than a real glass has, and the composition may really crystallise or unmix.", "cell": "Number 2 of 4. One cell's values scatter about the glass's.", "atoms_in_the_cell": {"B": 13, "Co": 15, "Fe": 72}, "structure": {"method": "A learned potential's quench, relaxed in r²SCAN by VASP.", "cubic_cell_side_angstrom": 10.316, "positions_angstrom": {"B": [[8.57, 6.87, 0.43], [1.77, 0.15, 8.61], [9.47, 2.57, 8.82], [0.52, 9.54, 5.64], [3.03, 0.04, 2.33], [4.38, 5.12, 8.1], [7.11, 0.92, 5.58], [9.3, 5.61, 5.72], [1.9, 3.6, 10.21], [6.86, 3.59, 0.5], [2.11, 4.17, 3.38], [7.64, 8.09, 5.55], [5.55, 8.3, 2.64]], "Co": [[6.67, 4.04, 3.64], [7.09, 8.06, 1.21], [5.71, 4.84, 9.73], [3.99, 0.23, 5.76], [1.14, 0.91, 2.33], [10.11, 0.46, 10.17], [0.3, 2.93, 6.99], [0.86, 8.8, 9.4], [6.97, 10.15, 3.02], [5.01, 4.12, 1.5], [5.05, 3.21, 7.9], [9.62, 6.51, 8.85], [4.45, 1.52, 1.87], [6.16, 9.51, 5.3], [1.81, 3.55, 5.32]], "Fe": [[5.3, 6.18, 3.46], [8.75, 4.72, 10.29], [8.77, 3.79, 2.36], [2.86, 5.73, 4.65], [3.16, 5.55, 2.23], [6.7, 3.24, 5.94], [9.11, 6.43, 2.42], [8.12, 1.88, 4.14], [4.05, 8.1, 5.11], [4.84, 4.99, 5.84], [8.73, 8.72, 9.35], [7.27, 3.11, 8.66], [9.52, 7.41, 4.82], [4.61, 9.99, 3.55], [7.45, 9.27, 7.33], [0.34, 6.87, 0.5], [8.3, 6.89, 7.08], [2.58, 0.81, 0.27], [7.04, 5.5, 1.58], [3.28, 9.06, 9.34], [1.36, 2.11, 8.85], [6.71, 2.19, 2.16], [8.02, 0.75, 8.85], [2.16, 9.77, 4.26], [3.18, 5.15, 10.01], [7.03, 6.88, 9.33], [7.43, 0.05, 0.74], [8.81, 4.44, 7.43], [7.41, 5.72, 5.02], [0.51, 4.46, 9.02], [1.11, 7.25, 2.77], [0.49, 2.92, 3.22], [8.72, 9.83, 5.34], [4.01, 2.56, 6.01], [9.16, 1.01, 2.25], [10.18, 0.24, 7.55], [8.33, 2.25, 0.34], [3.8, 2.86, 9.83], [4.65, 7.04, 8.92], [3.46, 7.94, 2.82], [3.72, 0.93, 8.19], [4.75, 9.0, 7.35], [2.24, 9.09, 7.02], [0.88, 4.83, 1.54], [2.84, 1.73, 3.93], [5.03, 6.85, 0.99], [0.35, 5.32, 4.05], [4.6, 9.48, 1.05], [0.14, 1.28, 4.91], [1.76, 6.71, 8.61], [5.77, 1.58, 10.08], [9.28, 3.67, 5.07], [3.37, 6.62, 6.94], [6.01, 1.07, 7.33], [4.26, 3.72, 3.72], [9.38, 8.85, 1.39], [5.56, 1.66, 4.39], [0.29, 2.64, 0.69], [6.02, 9.35, 9.34], [10.2, 9.32, 3.55], [1.56, 7.66, 5.18], [5.96, 7.23, 6.32], [6.53, 5.2, 7.55], [0.79, 5.68, 6.59], [10.28, 8.16, 7.17], [1.91, 1.19, 6.51], [8.53, 1.84, 6.76], [2.71, 7.26, 0.54], [1.61, 9.16, 1.4], [2.68, 3.07, 1.7], [7.35, 7.84, 3.58], [2.58, 4.04, 7.62]]}}, "density": {"method": "The volume that VASP's r²SCAN gave after the learned potential's quench.", "known_error": "Against 31 measured amorphous metals it was 3% high on average, and its root-mean-square error in a change was 9%.", "g_per_cm3": 7.63}}